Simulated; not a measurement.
{"formula": "Rb3Ca2Br3Cl4", "space_group": "Immm", "property": "band gap", "method": {"name": "HSE06, without phonons or spin–orbit coupling, but for the values that name the coupling", "program": "dft"}, "notes": ["Coordinates of k are in the reciprocal axes of the conventional cell."], "structure": {"cell": {"a": 5.309, "b": 5.604, "c": 27.485}, "sites": [["Rb", "2a", 0, 0, 0], ["Rb", "4i", 0, 0, 0.1832], ["Ca", "4i", 0, 0, 0.3952], ["Br", "2c", 0.5, 0.5, 0], ["Br", "4j", 0.5, 0, 0.0968], ["Cl", "4i", 0, 0, 0.2987], ["Cl", "4j", 0.5, 0, 0.3972]], "relaxed_in": "r²SCAN+rVV10", "starting_structure": "a calculated one from the Alexandria database"}, "values": {"band_gap_eV": 5.69, "gap_type": "indirect", "valence_top_at": "zone-boundary point k = (0.5, 0.5, 0)", "conduction_bottom_at": "Γ", "least_direct_gap_eV": 5.91, "least_direct_gap_at": "Γ", "band_gap_with_spin_orbit_eV": 5.64}, "ground_state": {"method": "r²SCAN+rVV10", "program": "dft", "energy_above_hull_meV_per_atom": 45, "band_gap_eV": 5.06, "magnetic_order": "none"}, "notes_on_the_results": {"notes": ["The gap with spin–orbit coupling is HSE06's, less the 0.05 eV that the coupling takes from the gap in r²SCAN on this structure."], "on_the_method": {"known_error": "In our tests on ten ionic halides to which it gave 4 to 6 eV, HSE06 was 1.1 to 2.6 eV narrower than the measured band gap."}}, "run_times": {"this_property": ["HSE06 single point with band energies (12 atoms, 25 k-points, bands at 5 k-points): 23 s on 16 vCPUs (Intel Xeon).", "r²SCAN single point, 2 runs (12 atoms): 6 s (25 k-points) and 13 s (100 k-points) on 4 vCPUs (Intel Xeon).", "r²SCAN single point with band energies (12 atoms, 25 k-points, bands at 47 k-points): 12 s on 16 vCPUs (Intel Xeon).", "r²SCAN single point with band energies (12 atoms, 25 k-points, bands at 9 k-points): 10 s on 4 vCPUs (Intel Xeon).", "r²SCAN+SOC single point with band energies (12 atoms, 25 k-points, with a search for the band edges over many further k-points): 30 s on 16 vCPUs (Intel Xeon).", "Together these used 19 vCPU-minutes.", "Of these, the runs added for a study of the band edges with spin–orbit coupling (methods run: r²SCAN, r²SCAN+SOC) used 13 vCPU-minutes.", "A calculation may also rest on runs that weren't added for it."]}}